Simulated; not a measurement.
{"formula": "ScHfZr2", "space_group": "R3m", "property": "orbital make-up of the electronic states", "method": {"name": "r²SCAN, with Löwdin's projections of the states", "program": "our DFT code", "known_error": "In our tests on 61 crystals, our DFT code and VASP agreed within 0.05 eV on a centre and 1 point on a share nine times in ten, but another choice of orbitals often changes a share by 10 to 60% of itself, and typically moves a centre by 0.1 eV, or by 0.3 for an early metal's d and 0.7 for a metal's p."}, "notes": ["Our DFT code projects the states on free atoms' orbitals, made orthogonal by Löwdin's method, and our own script averages over energy, so counts and shares are approximate.", "A shell's centre is the mean energy of the middle 80% of its filled states, over all its element's atoms, and its marks are the means around their 10% and 90% points. Its count includes its share of the bonds, so a formally empty shell has one too.", "Energies are from the Fermi level, and states are counted down to −17 eV. A shell may have gaps between its marks, so its centre is a mean and needn't be a level. Weight in a distant band can pull a mark far out, and the centre too.", "Densities of states are of both spins, and are converged to about 5%, except beside narrow peaks and in dips. Those at the Fermi level are averaged over about 0.1 eV, so beside a steep edge they take in its tail.", "The rest of the states lies in shells that aren't named, such as most elements' outer s, or in no orbital, as between the atoms. Most metals' empty p shells aren't projected on, so their neighbours' counts and shares take in part of that weight.", "The d shell of Sc is wide enough to take in part of the neighbours' states, so its weight in the filled states and at the Fermi level can be too high.", "These states are calculated without spin–orbit coupling, which would split Hf 5d."], "caution": "The crystal's structure or ground state is in some doubt; see the notes after the results.", "structure": {"cell": {"a": 3.224, "c": 31.314}, "sites": [["Sc", "3a", 0, 0, 0], ["Hf", "3a", 0, 0, 0.1669], ["Zr", "3a", 0, 0, 0.5815], ["Zr", "3a", 0, 0, 0.7527]], "relaxed_in": "r²SCAN", "starting_structure": "a calculated one from the Alexandria database"}, "values": {"filled_shells": {"Sc 3d": {"electrons_per_atom": 1.8, "centre_eV": -1.05, "lower_mark_eV": -2.3, "upper_mark_eV": -0.2}, "Hf 5d": {"electrons_per_atom": 3.0, "centre_eV": -1.52, "lower_mark_eV": -3.0, "upper_mark_eV": -0.3}, "Zr 4d": {"electrons_per_atom": 3.1, "centre_eV": -1.34, "lower_mark_eV": -2.7, "upper_mark_eV": -0.3}}, "states_at_the_fermi_level_per_eV_per_atom": 1.09, "mean_states_per_eV_per_atom_in_ranges_from_the_fermi_level": {"−1.5 to 0 eV": 1.19, "−0.3 to 0 eV": 1.13, "0 to 0.3 eV": 1.21, "0 to 1.5 eV": 1.35}, "shares_at_the_fermi_level_percent": {"Zr 4d": 50, "Hf 5d": 19, "Sc 3d": 17, "the rest": 14}, "states_at_the_fermi_level_per_eV_per_atom_of_its_element": {"Sc 3d": 0.76, "Hf 5d": 0.81, "Zr 4d": 1.1}}, "ground_state": {"method": "r²SCAN", "program": "our DFT code", "energy_above_hull_meV_per_atom": 70, "magnetic_order": "ferromagnetic"}, "notes_on_the_results": {"notes": ["Within 1.5 eV of the Fermi level the density of states, per eV and atom and averaged over about 0.1 eV, is highest (1.59) at +1.00 eV. Within 1.5 eV of the Fermi level it is lowest (0.91) at −1.05 eV.", "The remaining notes are on the crystal's structure and ground state.", "DFT often gives a metal weak moments that the real one lacks, so this one's may not be real."]}, "run_times": {"this_property": ["Our DFT code, r²SCAN single point with density of states (4 atoms, 13×13×13 k-mesh, 24×24×24 k-mesh for the density of states, spin-polarised): 1.7 min on 16 vCPUs (AMD EPYC)."]}}